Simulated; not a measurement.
{"material": "amorphous B₆₃H₃₀N₇ at 1.746 g/cm³", "nominal_atomic_percent": {"B": 63.0, "H": 30.0, "N": 7.0}, "how_its_cells_were_made": "Learned potentials (NEPs) cooled 6 melts of about 127 atoms (starting temperature 2100 to 2500 K) at 4.9 to 22 K/ps, at the stated density. Of several coolings of each, the amorphous one of lowest energy was annealed by the learned potential PET-MAD. The amorphous ones were 6 from NEP89. VASP, in r²SCAN+rVV10 without spin, then relaxed each glass's atoms at 0 K. Springs hindered gas molecules from forming while it was hot. The density is an input. So fast a quench leaves far more dangling bonds than a real film has, and the composition may really crystallise or unmix.", "cell": "Number 5 of 6. One cell's values scatter about the glass's.", "atoms_in_the_cell": {"B": 81, "H": 38, "N": 9}, "structure": {"method": "A learned potential's quench, last relaxed in r²SCAN+rVV10 by our DFT code.", "cubic_cell_side_angstrom": 9.963, "positions_angstrom": {"B": [[2.12, 8.83, 2.08], [5.96, 1.3, 1.82], [0.41, 9.04, 2.54], [5.53, 0.97, 0.11], [8.55, 4.4, 8.11], [8.52, 5.06, 6.49], [7.96, 3.42, 6.75], [5.53, 8.16, 0.28], [3.0, 2.95, 8.58], [3.96, 7.5, 4.1], [9.28, 0.22, 1.52], [0.25, 5.09, 5.92], [3.13, 4.22, 9.71], [0.09, 3.78, 8.56], [8.41, 6.48, 3.26], [3.71, 3.23, 7.03], [7.94, 9.65, 4.12], [4.99, 6.38, 2.89], [4.82, 0.12, 2.73], [0.57, 2.29, 7.33], [2.92, 4.55, 6.14], [8.92, 2.63, 7.99], [3.12, 8.33, 8.59], [9.65, 9.06, 4.3], [9.11, 3.79, 5.46], [9.09, 4.81, 3.68], [0.7, 3.07, 5.8], [3.22, 9.01, 3.39], [3.78, 1.37, 0.32], [2.2, 5.63, 9.2], [7.94, 9.33, 0.91], [8.23, 7.94, 4.46], [9.04, 5.02, 2.07], [5.31, 2.57, 0.38], [4.85, 1.14, 5.6], [1.64, 4.09, 8.82], [3.82, 3.0, 1.22], [0.59, 5.98, 1.58], [3.53, 0.79, 7.81], [2.72, 7.27, 1.27], [3.44, 1.15, 3.3], [9.68, 7.27, 2.16], [3.47, 6.15, 6.64], [9.49, 8.57, 1.01], [3.92, 5.71, 9.47], [3.13, 6.66, 8.23], [5.65, 7.42, 4.18], [2.69, 7.33, 2.96], [3.73, 2.82, 2.9], [2.93, 0.17, 4.59], [5.32, 3.01, 2.15], [0.65, 4.84, 2.85], [1.97, 3.52, 7.2], [4.98, 9.0, 4.09], [6.79, 7.1, 2.9], [5.99, 6.7, 1.36], [1.39, 6.66, 0.19], [6.63, 8.73, 3.45], [2.73, 1.77, 1.8], [3.32, 0.14, 1.82], [9.68, 6.98, 0.39], [9.74, 7.42, 3.81], [0.34, 5.76, 4.4], [4.61, 4.14, 8.57], [9.17, 2.24, 6.26], [1.78, 5.3, 7.42], [4.58, 4.71, 6.72], [5.09, 1.76, 3.35], [9.34, 0.42, 3.25], [3.81, 8.82, 6.28], [4.93, 9.74, 1.01], [3.8, 8.21, 0.25], [1.2, 6.55, 3.16], [2.09, 8.4, 0.27], [6.22, 8.0, 8.63], [4.74, 5.96, 7.94], [4.35, 6.7, 0.9], [9.84, 5.53, 7.52], [7.74, 0.19, 2.41], [0.61, 8.22, 9.53], [6.83, 8.28, 1.6]], "H": [[6.82, 3.17, 6.62], [2.7, 4.53, 4.98], [7.84, 4.83, 8.96], [7.4, 8.61, 6.98], [8.47, 1.84, 8.76], [9.73, 1.47, 3.62], [0.25, 9.33, 5.31], [9.75, 6.6, 7.98], [9.67, 1.12, 0.87], [1.32, 3.87, 2.8], [1.07, 1.28, 7.7], [7.72, 5.81, 6.07], [7.52, 0.33, 5.01], [6.44, 3.11, 8.67], [4.82, 5.25, 3.16], [6.53, 5.83, 0.76], [3.11, 4.09, 1.06], [6.08, 3.88, 2.38], [5.9, 6.98, 5.25], [5.48, 4.65, 5.94], [1.58, 1.98, 1.61], [7.92, 7.6, 5.53], [3.08, 1.61, 6.01], [6.53, 6.61, 7.13], [1.35, 2.71, 4.88], [3.31, 3.65, 3.62], [8.4, 4.53, 1.21], [7.6, 9.64, 8.28], [8.73, 6.51, 9.85], [2.09, 0.31, 5.43], [6.03, 0.8, 9.01], [7.19, 1.39, 2.28], [2.41, 7.5, 5.54], [8.84, 1.2, 5.85], [0.26, 8.46, 8.42], [7.58, 9.91, 9.92], [5.81, 2.86, 5.0], [8.6, 3.71, 4.17]], "N": [[3.45, 9.32, 7.58], [5.7, 3.47, 9.26], [3.92, 1.74, 6.63], [3.18, 1.53, 8.94], [7.08, 8.86, 7.9], [5.64, 1.9, 4.72], [3.43, 7.43, 5.66], [4.53, 9.71, 5.38], [5.9, 6.81, 7.89]]}}, "density": {"method": "It's an input.", "g_per_cm3": 1.75}, "pressure": {"method": "The static pressure at that density, in r²SCAN+rVV10 by our DFT code.", "known_error": "It was within 1.5 GPa of VASP's in 19 films. It depends on the quench, and isn't a prediction of a deposited film's stress.", "gpa": 1.9}, "thermal_conductivity": {"method": "Calculated by the harmonic theory of Allen and Feldman, in r²SCAN+rVV10 without spin, by our plane-wave PAW DFT code. That relaxed the cell's atoms again at its volume, to 0.003 eV/Å, and found its force constants by perturbation theory, at 500 eV and the k-point (¼, ¼, ¼). They were interpolated to 4×4×4 wavevectors, with the long-ranged forces of the Born charges. A mode's diffusivity sums its couplings to the others by the heat flux, and we gave that sum's delta function a Gaussian's standard deviation of 2 meV, which is four spacings of the lower half of the modes. The modes have Bose–Einstein statistics, and the structure is frozen at every temperature. Anharmonicity, the long free paths of sound waves, any electrons' heat and a film's interfaces are left out.", "known_error": "It failed its check, and can read far too low. For 17 films of silicon nitride, silicon and carbon at room temperature, it gave a median 0.7 of the measured value, and 0.4 to 1.0 for eight in ten. It told them apart no better than one constant does. Hydrogenated silicon came out at a third of the measured value, and a bulk diamond-like carbon at under a tenth. Three carbon films read 0.8 to 1.5 at room temperature, and 0.4 to 0.9 at 100 K.", "cautions": ["Some of these results are doubtful; see the notes after them."], "at_300_k_w_per_m_k": 0.735, "along_x_y_and_z_at_300_k_w_per_m_k": [0.614, 0.732, 0.86], "by_temperature_w_per_m_k": {"100 K": 0.279, "150 K": 0.42, "200 K": 0.545, "250 K": 0.65, "300 K": 0.735, "400 K": 0.856, "500 K": 0.931, "600 K": 0.98}, "notes_on_the_results": {"cautions": ["In this cell, halving or doubling the Gaussian changes the value at 100 K by 22%."]}}, "dielectric_response": {"method": "Perturbation theory in r²SCAN+rVV10 by our DFT code, on a shifted 2×2×2 mesh, with the ions' part from the harmonic modes at Γ. One soft mode can dominate that part in a cell.", "known_error": "These weren't checked against measurements, and defect levels in a quenched cell's gap can inflate them. In 16 cells the electronic constant was a median 7% above that of a method in VASP, and the static one 11%.", "electronic_dielectric_constant": 6.7, "static_dielectric_constant": 9.64, "mean_born_charges_e": {"B": 0.25, "H": -0.08, "N": -1.89}}, "run_times": ["r²SCAN+rVV10 relaxation, perturbation theory with a field and Allen–Feldman sums in our DFT code (128 atoms): 614 s on 16 vCPUs (AMD EPYC)."]}